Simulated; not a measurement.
{"formula": "Ca3Au8Sb3", "space_group": "C2/m", "property": "orbital make-up of the electronic states", "method": {"name": "r²SCAN, with Löwdin's projections of the states", "program": "our DFT code", "known_error": "In our tests on 61 crystals, our DFT code and VASP agreed within 0.05 eV on a centre and 1 point on a share nine times in ten, but another choice of orbitals often changes a share by 10 to 60% of itself, and typically moves a centre by 0.1 eV, or by 0.3 for an early metal's d and 0.7 for a metal's p."}, "notes": ["Our DFT code projects the states on free atoms' orbitals, made orthogonal by Löwdin's method, and our own script averages over energy, so counts and shares are approximate.", "A shell's centre is the mean energy of the middle 80% of its filled states, over all its element's atoms, and its marks are the means around their 10% and 90% points. Its count includes its share of the bonds, so a formally empty shell has one too.", "Energies are from the Fermi level, and states are counted down to −12 eV, or −17 for Sb 5s and Sb 5p. A shell may have gaps between its marks, so its centre is a mean and needn't be a level. Weight in a distant band can pull a mark far out, and the centre too.", "Densities of states are of both spins, and are converged to about 5%, except beside narrow peaks and in dips. Those at the Fermi level are averaged over about 0.1 eV, so beside a steep edge they take in its tail.", "The rest of the states lies in shells that aren't named, such as most elements' outer s, or in no orbital, as between the atoms. Most metals' empty p shells aren't projected on, so their neighbours' counts and shares take in part of that weight.", "The empty d shell of Ca is projected on for the shares, and not for the counts.", "The d shell of Ca is wide enough to take in part of the neighbours' states, so its weight at the Fermi level can be too high.", "These states are calculated without spin–orbit coupling, which would split Au 5d and Sb 5p."], "values": {"filled_shells": {"Au 5d": {"electrons_per_atom": 9.8, "centre_eV": -4.65, "lower_mark_eV": -6.0, "upper_mark_eV": -2.9}, "Sb 5s": {"electrons_per_atom": 1.8, "centre_eV": -9.77, "lower_mark_eV": -11.2, "upper_mark_eV": -2.8}, "Sb 5p": {"electrons_per_atom": 4.0, "centre_eV": -3.6, "lower_mark_eV": -6.6, "upper_mark_eV": -0.6}}, "states_at_the_fermi_level_per_eV_per_atom": 0.28, "mean_states_per_eV_per_atom_in_ranges_from_the_fermi_level": {"−1.5 to 0 eV": 0.38, "−0.3 to 0 eV": 0.31, "0 to 0.3 eV": 0.26, "0 to 1.5 eV": 0.31}, "shares_at_the_fermi_level_percent": {"Sb 5p": 36, "Ca 3d": 18, "Au 5d": 17, "Sb 5s": 2, "the rest": 28}, "states_at_the_fermi_level_per_eV_per_atom_of_its_element": {"Ca 3d": 0.24, "Au 5d": 0.083, "Sb 5s": 0.023, "Sb 5p": 0.48}}, "structure": {"cell": {"a": 16.634, "b": 4.636, "c": 9.776, "beta": 123.72}, "sites": [["Ca", "2a", 0, 0, 0], ["Ca", "4i", 0.3023, 0, 0.2809], ["Au", "4i", 0.1302, 0, 0.8534], ["Au", "4i", 0.1404, 0, 0.4232], ["Au", "4i", 0.3376, 0, 0.9768], ["Au", "4i", 0.4997, 0, 0.3071], ["Sb", "2c", 0, 0, 0.5], ["Sb", "4i", 0.334, 0, 0.7026]], "relaxed_in": "r²SCAN", "starting_structure": "a calculated one from the Alexandria database"}, "ground_state": {"method": "r²SCAN", "program": "our DFT code", "energy_above_hull_meV_per_atom": 58, "magnetic_order": "none"}, "notes_on_the_results": {"notes": ["Within 1.5 eV of the Fermi level the density of states, per eV and atom and averaged over about 0.1 eV, is highest (0.45) at −1.45 eV. Within 1.5 eV of the Fermi level it is lowest (0.23) at +0.35 eV."]}, "run_times": {"this_property": ["Our DFT code, r²SCAN single point with density of states, 2 runs (14 atoms, 9×9×9 k-mesh, 16×16×16 k-mesh for the density of states): 6.5 to 6.8 min each on 16 vCPUs (Intel Xeon).", "Of these, the runs added for the analysis of the shells (methods run: r²SCAN) used 1.8 vCPU-hours.", "Of these, the runs added for the analysis of the Fermi level (methods run: r²SCAN) used 1.7 vCPU-hours.", "A calculation may also rest on runs that weren't added for it."]}}